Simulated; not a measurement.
{"material": "amorphous As₂₈Se₅₇Te₁₅", "family": "infrared chalcogenide glasses", "design": {"base": "Se", "second": "Te", "second_percent": 15, "third": "As", "third_percent": 28, "fourth": null, "fourth_percent": 0}, "nominal_atomic_percent": {"As": 28.0, "Se": 57.0, "Te": 15.0}, "method": "One cell of this glass, which learned potentials quenched from the melt and DFT then relaxed. One cell's values scatter about the glass's. The melts were cooled under a load, which was chosen to bring six trial glasses near their measured densities. So fast a quench leaves more disorder than a real glass has, and the composition may really crystallise or unmix. VASP then calculated the cells in r²SCAN+rVV10 at one k-point, without spin. A cell counts as relaxed if no force is over 0.15 eV/Å. A learned potential proposes how the ions follow a strain or a field, and directions in which it slides are pinned. That can leave one cell's modulus a fifth too high. The moduli are Voigt's averages, an upper bound. Neighbours are counted within 0.4 Å of the sum of their covalent radii but not across four-membered rings, and their means are over the atoms. The mean bond length averages each kind of bond's median. The formation energy is from the elements' crystals and molecules, whose runs had their own cutoff and k-meshes, with no correction. The electrons' responses are plain r²SCAN's. The spectrum is of independent electrons on a finer mesh, with the empty bands raised by HSE06's shift. Tauc's line is fitted where α is 100,000 to 400,000 per cm. The index is at 1550 nm, from that spectrum alone. The index leaves out the defects' absorption, below the Tauc gap or under 0.25 eV in r²SCAN. A nearly gapless cell's index can be a fifth from the others'.", "check_against_measurements": {"summary": "Against measurements on chalcogenide films and glasses, this method's mean error, and its root-mean-square error in a change, were: density 3% low and 4% (32 cases, and 1 with no value); Young's modulus 14% low and 20% (32 cases); index 7% high and 11% (18 cases); dielectric constant κ 4% high and 24% (8 cases, and 2 with no value); Tauc gap 22% low and 29% (27 cases). Over amorphous materials of all sorts, they were 1% high and 2% for 50 bond lengths, and 1% high and 13% for 53 coordination numbers. Between like materials the Tauc gap did no better than predicting no change. There were too few cases to judge dielectric constant κ. No formation energy or thermal conductivity was compared.", "properties": {"density": {"bar": "met", "least_change_taken_as_resolved": "10%"}, "Young's modulus": {"bar": "missed, with an error in a change of 20%, against a bar of 13% and 44% for predicting no change", "least_change_taken_as_resolved": "22%"}, "refractive index": {"bar": "missed, with an error in a change of 11%, against a bar of 3.5% and 22% for predicting no change", "least_change_taken_as_resolved": "13%"}, "mean bond length": {"bar": "missed, with an error in a change of 2.7% among films, against a bar of 2% and 22% for predicting no change", "least_change_taken_as_resolved": "4%"}, "mean coordination number": {"bar": "missed, with an error in a change of 13% (15% among films), against a bar of 10% and 69% for predicting no change", "least_change_taken_as_resolved": "17%"}}, "failed": {"Tauc gap, between like materials": "an error in a change of 29%, against a bar of 9% and 24% for predicting no change"}}, "atoms_in_the_cell": {"As": 28, "Se": 57, "Te": 15}, "density_g_per_cm3": 4.572, "youngs_modulus_gpa": 13.249, "mean_coordination": 2.26, "mean_bond_length_angstrom": 2.466, "formation_energy_ev_per_atom": 0.015, "refractive_index": 3.031, "tauc_gap_ev": 1.336, "bulk_modulus_gpa": 11.566, "shear_modulus_gpa": 5.061, "hse06_gap_between_levels_at_gamma_ev": 0.304, "failures": ["It gave no response to a field. Its gap in r²SCAN is under 0.25 eV, which is too narrow for a finite field."], "structure_from_the_learned_potential": {"cubic_cell_side_angstrom": 14.514, "positions_angstrom": {"As": [[3.632, 3.415, 3.402], [3.155, 14.41, 14.166], [7.455, 5.333, 10.138], [2.518, 3.631, 9.685], [5.678, 10.155, 10.466], [5.267, 6.173, 1.726], [3.87, 7.925, 8.644], [6.512, 9.784, 0.544], [13.938, 0.918, 1.695], [10.924, 14.348, 10.604], [12.997, 8.358, 12.019], [9.378, 11.393, 0.759], [14.447, 10.894, 6.704], [10.36, 9.641, 9.414], [11.797, 2.197, 12.772], [0.434, 9.589, 9.633], [3.035, 5.296, 6.295], [11.101, 6.747, 6.848], [12.031, 1.406, 5.203], [3.785, 12.589, 2.477], [0.017, 9.19, 0.733], [8.081, 8.091, 11.888], [13.751, 4.514, 1.579], [12.232, 8.138, 3.59], [6.99, 2.538, 2.884], [14.284, 3.774, 4.97], [9.319, 0.217, 7.223], [9.746, 4.943, 3.748]], "Se": [[14.496, 7.835, 2.709], [8.775, 0.347, 9.546], [4.184, 11.394, 11.91], [2.551, 6.748, 10.305], [0.697, 3.392, 12.913], [10.229, 0.343, 12.867], [2.098, 1.336, 8.869], [5.861, 7.241, 12.477], [8.728, 2.495, 6.604], [6.722, 11.487, 8.74], [7.102, 12.133, 0.774], [5.822, 4.778, 8.559], [9.547, 8.195, 5.679], [8.787, 9.011, 0.512], [11.161, 9.977, 11.645], [12.433, 8.41, 14.373], [3.364, 0.471, 2.035], [9.822, 10.853, 3.045], [12.14, 1.862, 10.362], [10.896, 5.351, 11.144], [7.579, 10.446, 11.911], [1.851, 12.922, 3.959], [6.782, 6.082, 14.337], [0.506, 9.67, 12.058], [10.141, 4.022, 12.91], [4.318, 4.004, 1.174], [12.102, 3.694, 5.991], [12.694, 11.337, 5.126], [13.798, 11.271, 1.731], [0.853, 4.443, 7.016], [11.472, 11.648, 8.567], [1.148, 10.733, 4.6], [11.898, 7.878, 8.846], [5.744, 3.635, 4.633], [10.675, 11.16, 6.415], [2.699, 10.043, 8.877], [2.657, 5.557, 3.937], [8.199, 6.357, 5.036], [6.148, 10.119, 6.933], [11.752, 0.249, 7.324], [3.54, 7.657, 0.909], [8.283, 4.348, 1.894], [5.51, 0.498, 14.094], [14.442, 1.335, 5.088], [0.423, 7.15, 9.445], [0.574, 13.102, 7.456], [0.294, 3.799, 10.631], [6.359, 9.182, 2.902], [2.683, 7.635, 6.587], [0.964, 2.768, 1.525], [2.997, 12.044, 0.288], [11.024, 6.378, 2.293], [14.161, 5.335, 13.85], [13.162, 7.162, 5.558], [7.793, 7.693, 9.526], [8.867, 1.763, 4.294], [5.563, 0.415, 7.342]], "Te": [[4.293, 11.476, 5.793], [5.941, 2.413, 10.222], [3.848, 3.171, 11.889], [0.613, 12.764, 9.995], [5.942, 13.611, 5.198], [3.403, 13.527, 10.708], [6.289, 14.406, 11.758], [12.613, 12.406, 14.299], [9.709, 4.376, 9.09], [9.673, 13.264, 3.947], [11.864, 2.574, 1.588], [3.413, 1.683, 6.742], [3.826, 9.245, 2.958], [14.266, 14.502, 13.702], [9.354, 0.13, 1.626]]}}, "structure_relaxed_by_dft": {"cubic_cell_side_angstrom": 14.568, "positions_angstrom": {"As": [[3.808, 3.411, 3.602], [3.498, 14.079, 14.338], [7.208, 5.614, 10.235], [2.733, 3.854, 9.718], [5.321, 10.287, 10.894], [5.396, 6.206, 1.892], [3.967, 7.677, 8.963], [6.511, 9.791, 0.755], [14.074, 0.832, 1.53], [11.181, 0.195, 10.685], [12.753, 8.595, 11.748], [9.415, 11.454, 0.841], [0.018, 10.805, 6.532], [10.393, 9.59, 9.059], [11.82, 2.655, 12.873], [0.45, 9.453, 9.56], [2.851, 5.059, 6.538], [11.205, 6.633, 6.715], [12.239, 1.176, 5.388], [3.943, 12.534, 2.798], [14.405, 9.13, 0.367], [7.851, 8.334, 12.121], [13.873, 4.432, 1.462], [12.24, 8.035, 3.309], [7.074, 2.557, 3.129], [14.305, 3.787, 4.951], [9.574, 0.25, 7.327], [9.848, 4.994, 3.556]], "Se": [[14.47, 7.756, 2.352], [8.927, 0.183, 9.611], [3.687, 11.742, 11.948], [2.602, 6.716, 10.8], [1.015, 3.322, 12.971], [10.462, 0.628, 12.968], [2.244, 1.554, 8.734], [5.644, 7.398, 12.755], [9.001, 2.596, 6.77], [6.456, 11.543, 9.161], [7.132, 12.192, 0.915], [5.708, 4.975, 8.558], [9.687, 8.123, 5.571], [8.816, 9.086, 0.595], [10.75, 9.941, 11.441], [12.308, 8.296, 14.095], [3.442, 0.289, 2.07], [9.837, 11.068, 3.183], [11.933, 2.416, 10.404], [10.734, 5.671, 11.253], [7.222, 10.674, 12.33], [1.677, 12.744, 3.646], [6.694, 6.029, 14.368], [0.076, 10.117, 11.886], [10.05, 4.363, 13.064], [4.386, 4.06, 1.36], [12.093, 3.543, 5.888], [12.778, 11.232, 4.991], [13.603, 11.133, 1.483], [0.533, 4.513, 7.08], [11.521, 11.668, 8.533], [1.067, 10.55, 4.316], [12.156, 8.027, 8.456], [5.938, 3.838, 4.79], [10.761, 11.406, 6.328], [2.754, 9.875, 9.028], [2.672, 5.45, 4.158], [8.255, 6.448, 4.74], [6.086, 10.147, 7.32], [11.988, 0.263, 7.628], [3.622, 7.709, 1.262], [8.309, 4.234, 1.836], [5.707, 0.547, 14.126], [0.006, 1.302, 4.98], [0.494, 7.001, 9.888], [0.809, 13.013, 7.004], [0.518, 3.411, 10.673], [6.531, 9.249, 3.125], [2.65, 7.405, 7.006], [1.053, 2.695, 1.556], [3.726, 11.764, 0.521], [11.093, 6.316, 1.945], [14.24, 5.169, 13.739], [13.183, 6.889, 5.202], [7.553, 7.991, 9.745], [9.079, 2.014, 4.451], [5.851, 0.35, 7.299]], "Te": [[4.295, 11.445, 6.079], [6.183, 2.35, 10.261], [4.081, 3.195, 11.856], [0.621, 12.919, 9.564], [6.004, 13.472, 5.204], [3.163, 13.741, 10.389], [6.439, 14.477, 11.788], [12.526, 12.694, 14.353], [9.491, 4.753, 9.196], [9.597, 13.503, 3.958], [11.973, 2.533, 1.494], [3.575, 1.375, 6.607], [3.999, 9.267, 3.382], [14.43, 14.565, 13.623], [9.096, 0.014, 1.557]]}}, "run_times": ["melt and quench on a learned NEP in LAMMPS, and an anneal on PET-MAD-S 1.6, 6 runs (100 atoms): 1,005 to 1,396 s each on 4 vCPUs (AMD EPYC).", "r²SCAN+rVV10 relaxation in VASP, 6 runs (100 atoms): 525 to 1,674 s each on 16 vCPUs (AMD EPYC, Intel Xeon).", "r²SCAN response to a field in VASP, with no result, 2 runs: 107 to 159 s each on 16 vCPUs (AMD EPYC).", "r²SCAN+rVV10 elastic constants in VASP, 6 runs (100 atoms): 925 to 1,337 s each on 16 vCPUs (AMD EPYC).", "HSE06 levels in VASP, 4 runs (100 atoms): 219 to 444 s each on 16 vCPUs (AMD EPYC).", "r²SCAN optical spectrum in VASP, 4 runs (100 atoms): 406 to 1,677 s each on 16 vCPUs (AMD EPYC, Intel Xeon).", "r²SCAN response to a field in VASP, 2 runs (100 atoms): 2,557 to 4,727 s each on 16 vCPUs (AMD EPYC).", "r²SCAN+rVV10 force constants in VASP, 2 runs (100 atoms): 481 to 749 s each on 16 vCPUs (AMD EPYC, Intel Xeon)."]}